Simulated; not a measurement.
{"formula": "BiSe2", "space_group": "C2/m", "property": "point defect", "of": {"defect": "I on Se's site", "site": ["Se", "4i", 0.3126, 0, 0.3795]}, "method": {"name": "HSE06 supercell at one k-point, with the atoms held where r²SCAN+rVV10 left them after a search in PBEsol, and corrected for its size", "program": "VASP 6.6.1, with our DFT code for the band gap and the permittivities, and pydefect 0.10.1 for the correction"}, "notes": ["Charges from +1 to −1 were calculated, in a supercell of 48 atoms whose images lie 10.9 Å apart. There, at one mean-value k-point, away from Γ, VASP relaxed 13 defect structures with PBEsol, and then, with r²SCAN+rVV10, the best at each charge that the defect held. A relaxation stops, often at its first step in the second functional, once it is predicted to gain under 4 meV more in the first or 8 meV in the second, and that gain is counted. One that runs out of steps may have up to 50 meV left. The size correction (after Kumagai and Oba) uses a static permittivity of 16 to 101 by axis, from our DFT code's perturbation theory with r²SCAN. That functional gives this crystal a direct gap of only 0.54 eV, so the permittivity is a rough one, from a coarse k-mesh that avoids the points of high symmetry. Of two sites it is on the one that is lowest at a charge of +1, by 0.39 eV in PBEsol. Its other charges were started only there, and on another site its levels may differ.", "Only the nearest neighbours are listed, so longer bonds may be left out.", "A shallow level's depth isn't the hybrid's own, since the model takes its mass and permittivity from the study in r²SCAN.", "The remaining notes are on the crystal's structure and ground state.", "A crystal with this formula and space group has been made, but this one began from another, predicted structure, and needn't have the same arrangement of atoms.", "The ground state's two gaps alone don't show whether spin–orbit coupling has inverted the bands.", "Without spin–orbit coupling, the gap in r²SCAN+rVV10 of a compound of Pb, Bi or Po can be far wider than the real one, as it is in PbTe and Bi₂Te₃.", "With spin–orbit coupling a gap in r²SCAN+rVV10 is usually too narrow, unless the bands are inverted, so it needn't be nearer the real one than the gap without."], "caution": "The crystal's structure or ground state is in some doubt; see the notes after the results.", "structure": {"cell": {"a": 10.944, "b": 4.174, "c": 9.276, "beta": 127.7}, "sites": [["Bi", "4i", 0.0419, 0, 0.3251], ["Se", "4i", 0.3126, 0, 0.3795], ["Se", "4i", 0.4181, 0, 0.0426]], "relaxed_in": "r²SCAN+rVV10", "starting_structure": "a calculated one from the Alexandria database"}, "values": {"host_band_gap_eV": 0.79, "stable_charges": [1, 0], "transition_levels": [{"charges": "+1/0", "above_valence_band_eV": 0.79, "below_conduction_band_eV": 0.0, "kind": "shallow donor"}]}, "ground_state": {"method": "r²SCAN+rVV10", "program": "our DFT code", "energy_above_hull_meV_per_atom": 41, "magnetic_order": "none"}, "notes_on_the_results": {"notes": ["VASP then ran HSE06 on four of the defect's structures and on the perfect cell, with the atoms held. Those are the states that were stable in r²SCAN or might become so, and the hybrid hasn't tested any other charge. The valence-band top is the perfect cell's highest level, moved by r²SCAN's step from its k-point to the true top, and the gap of 0.8 eV is HSE06's by our DFT code. These values leave out spin–orbit coupling, which narrows the ground state's gap by 0.36 eV.", "As the Fermi level rises through the gap, the defect's charge goes from +1 to 0. (+1/0) is shallow: no deeper state of its electron was found, and a hydrogen-like model with a calculated band mass of 0.18 free-electron masses binds it by under 0.01 eV. No negative state was found to be stable in the gap (though the crossing (+1/−1) lies only 0.32 eV inside the conduction band).", "Counting from the valence-band top, the study from r²SCAN+rVV10's energies, in the same gap, has (+1/0) shallow, under 0.01 eV from the conduction-band bottom by a hydrogen-like model.", "At a charge of +1, it has 5 Bi at 3.04 to 3.58 Å and 3 Se at 3.42 to 3.57 Å, where Se had 5 Bi at 2.68 to 3.53 Å and 2 Se at 3.26 to 3.74 Å, and lies 0.3 Å off the site.", "The remaining notes are on the crystal's structure and ground state.", "Another structure of this formula, one from the Materials Project in space group C2/m too but with its atoms arranged differently, lies 26 meV per atom below the crystal."], "on_the_method": {"known_error": "Twenty donors' levels were 0.13 eV from measured ones on average, but the eight deeper than 0.1 eV were 0.3 off and the worst 1.2."}}, "run_times": {"this_property": ["Our DFT code, r²SCAN single point, 2 runs (6 atoms): 7 s (72 k-points) and 15 s (240 k-points) on 4 vCPUs (AMD EPYC).", "Our DFT code, r²SCAN single point with band energies (6 atoms, 160 k-points, bands at 226 k-points): 12 s on 16 vCPUs (AMD EPYC).", "Our DFT code, r²SCAN single point with band energies, 2 runs (6 atoms, 160 k-points): 14 s (bands at 60 k-points) and 18 s (bands at 101 k-points) on 4 vCPUs (AMD EPYC).", "Our DFT code, HSE06 single point with band energies (6 atoms, 108 k-points, bands at 9 k-points): 2.4 min on 16 vCPUs (Intel Xeon).", "Our DFT code, r²SCAN single point with band energies (6 atoms, 135 k-points, bands at 4 k-points): 14 s on 4 vCPUs (Intel Xeon).", "Our DFT code, r²SCAN DFPT permittivity and Born charges with their ground state (6 atoms, 60 k-points): 2.0 min on 16 vCPUs (Intel Xeon).", "Our DFT code, r²SCAN DFPT Γ-point phonons with their ground state (6 atoms, 60 k-points): 3.4 min on 16 vCPUs (Intel Xeon).", "pydefect, finite-size charge corrections, 21 runs: 2 to 4 s each on 4 vCPUs (Intel Xeon), summing to 57 s.", "Its runs, timed or not, include those on the perfect crystal, and the semilocal search for the defect's structures."]}}